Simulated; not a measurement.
{"formula": "SnGe7", "space_group": "P-43m", "property": "dilute substitutional solute", "of": {"solute": "B", "on_the_site_of": "Ge"}, "method": {"name": "r²SCAN supercell, relaxed in a fixed cell and corrected for its strain", "program": "dft", "known_error": "In pure non-magnetic metals, plain r²SCAN missed 22 measured heats of solution by 0.13 eV on average and up to 0.5, 32 changes of volume by 0.6 Å³ and up to 3.8, with transition metals' the worst, and 18 bindings with a vacancy by 0.07 eV and up to 0.2, and all three heats at saturation were 0.3 to 0.7 eV too high; no compound was checked."}, "notes": ["One atom of B took the place of one of Ge in a supercell of 48 atoms that repeats every 10.0 Å, and the atoms were relaxed in the fixed cell. Each of two unlike sites was calculated.", "No site between the atoms was calculated, and B usually prefers one in a metal. Each relaxation kept its starting symmetry, so a lower form with less would have been missed. Zero-point motion and the entropy of vibrations are left out.", "An element's sites are numbered in the order in which the structure lists them.", "The values leave out spin–orbit coupling.", "The remaining notes are on the crystal's structure and ground state.", "r²SCAN puts grey tin, the reference for Sn, about 0.1 eV per atom too far below white tin, the metal (against the real difference in Mehl et al., arXiv:2010.07168). So a metal's formation energy can be about 0.1 eV too high for each Sn atom, as our fit to measured intermetallics also finds, with a wide scatter. That changes its energy above the hull only where elemental Sn is a competing phase."], "caution": "Some of these results are doubtful; see the notes after them.", "structure": {"cell": {"a": 5.795}, "sites": [["Sn", "1a", 0, 0, 0], ["Ge", "3c", 0, 0.5, 0.5], ["Ge", "4e", 0.2584, 0.2584, 0.2584]], "relaxed_in": "r²SCAN", "starting_structure": "an ordered model of a disordered alloy, made by putting other elements into a structure from the Materials Project or the Crystallography Open Database and relaxing it with the learned potential PET-OMat"}, "values": {"replaces": "Ge", "site": ["Ge", "4e", 0.2584, 0.2584, 0.2584], "heat_of_solution_from_its_element_eV": 1.02, "chemical_potential_of_the_replaced_atom_for_that_heat_from_its_element_eV": 0.0, "heat_of_solution_at_saturation_eV": 1.04, "change_of_volume_Å3_per_solute_atom": -23.9}, "ground_state": {"method": "r²SCAN", "program": "dft", "energy_above_hull_meV_per_atom": 35, "magnetic_order": "none"}, "notes_on_the_results": {"notes": ["Its heat of solution on Ge2 is 1.02 eV, counted from α-rhombohedral B (space group R-3m). That is for the growth of the host that favours the solute most, with a chemical potential, counted from the element at 0 K, of 0.00 eV for Ge, in equilibrium with elemental Sn. It would be 1.12 eV on Ge1. At saturation the heat on Ge2 is 1.04 eV, with chemical potentials, counted from the elements at 0 K, of −0.02 eV for B and 0.00 eV for Ge, in equilibrium with elemental Sn and solid GeB₃ (structure by analogy). That heat depends on how stable solid GeB₃ really is, for which only a predicted structure was used. The higher that is, the less dissolves there. The other elements' sites weren't calculated, and may be cheaper. The host lies 35 meV per atom above its competing phases, which set the chemical potentials. Its own atoms' are on average that much higher, and one element's may be several times that, which would shift the heats.", "Relaxing moves the nearest atoms: 3 Ge by 0.31 Å inwards on average; 1 Sn by 0.29 Å inwards. By the cell's stress and the host's bulk modulus, each atom of B would shrink the crystal by 23.9 Å³, or 98% of a mean atom's volume. For the fixed cell's strain, 0.06 eV has been taken off its energy there. For so large a misfit, larger cells changed the heats by up to 0.2 eV in our tests. No moment was put on the solute.", "Only the neutral solute was calculated. The host's bands only touch or overlap slightly, so the real crystal may have a gap, and a charged solute may then cost less.", "The remaining notes are on the crystal's structure and ground state.", "The ground state's bands, in r²SCAN, touch or overlap only slightly, and that functional can close a real gap."]}, "run_times": {"this_property": ["Choice of a supercell: 3 s on 16 vCPUs (AMD EPYC).", "r²SCAN single point, 3 runs (8 atoms, 864 k-points): 65 to 88 s each on 4 vCPUs (AMD EPYC), summing to 3.7 min.", "r²SCAN single point, 2 runs (48 atoms, 144 k-points): 2.5 to 4.0 min each on 16 vCPUs (AMD EPYC).", "r²SCAN relaxation in a fixed cell, 4 runs (48 atoms, 18 k-points): from 29 s (4 steps) to 86 s (6 steps) on 16 vCPUs (AMD EPYC), summing to 3.9 min.", "Together these used 3.0 vCPU-hours.", "Its runs, timed or not, include those on the perfect crystal, but not any shared ones behind its elements' energies and its competing phases."]}}